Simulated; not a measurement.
{"formula": "CsPuBS4", "space_group": "P-1", "property": "relaxed structure and formation energy", "method": {"name": "r²SCAN", "program": "dft", "known_error": "On compounds of Pa to Cm in our tests, with or without rVV10, it missed over 50 measured formation enthalpies by 0.07 to 0.08 eV per atom and 147 volumes by 2.2% on average."}, "notes": ["A learned potential took the relaxation's first steps, and DFT finished it. No distortion of lower symmetry was looked for, except any that an order of spins or orbitals brings, so the crystal may be unstable against one.", "The values with spin–orbit coupling rest on a further run, with no atom moved and the spins started along c. All the others leave it out. With Pa to Cm we haven't tested the coupling's effect on the formation energy against measurement, and it can differ much between functionals and between programs.", "The hull is built from a list of measured and predicted phases of these elements, in the same method. Most of those were relaxed by a learned potential and then loosely by DFT, which in a few left the potential's cell as it was.", "In our tests the cohesive energies of Th to Cm missed by up to 1 eV per atom.", "The density takes Pu's mass number as 244.", "A label such as S1 counts that element's sites, in the structure's order.", "Our list of phases has no other structure of this formula, so none was compared.", "A partly filled 5f shell has several states in r²SCAN, and a calculation can end in one that is up to 0.1 eV per atom above the lowest, with another gap and another ranking of the magnetic orders. An order of the 5f electrons can distort a crystal far more here than it really does: in our tests it strained a cubic one by 3.5%.", "The moments on plutonium are the spins alone, without the orbital moment, which opposes the spin and is usually as large or larger. The real moments on plutonium, and their order, may be quite different, or they may vanish. With five 5f electrons plutonium's real moment is about 1 μB at most, and with six it is zero, so a larger spin here doesn't mean a larger real moment.", "Plutonium has no stable isotope, so this crystal is radioactive.", "r²SCAN can choose the wrong magnetic order, or give one to a crystal that really has none."], "structure": {"cell": {"a": 6.087, "b": 6.486, "c": 9.289, "alpha": 86.86, "beta": 72.37, "gamma": 83.95}, "sites": [["Cs", "2i", 0.2183, 0.2498, 0.0611], ["Pu", "2i", 0.3086, 0.7824, 0.4534], ["B", "2i", 0.1334, 0.2476, 0.6611], ["S", "2i", 0.1533, 0.2317, 0.4476], ["S", "2i", 0.1809, 0.7388, 0.2085], ["S", "2i", 0.2938, 0.4781, 0.6897], ["S", "2i", 0.3146, 0.0007, 0.7022]], "relaxed_in": "r²SCAN", "before_relaxation": {"source": "a calculated one from the Alexandria database", "space_group": "P2_1/m", "cell": {"a": 6.028, "b": 6.402, "c": 9.363, "beta": 106.51}, "sites": [["Cs", "2e", 0.2202, 0.25, 0.4358], ["Pu", "2e", 0.6881, 0.25, 0.9514], ["B", "2e", 0.1424, 0.25, 0.8413], ["S", "2e", 0.155, 0.25, 0.0501], ["S", "2e", 0.8333, 0.25, 0.7078], ["S", "4f", 0.3117, 0.007, 0.8048]]}}, "values": {"formation_energy_eV_per_atom": -1.355, "energy_above_hull_meV_per_atom": 31, "cohesive_energy_eV_per_atom": 4.49, "band_gap_eV": 0.58, "gap_is_direct": true, "least_direct_gap_eV": 0.58, "density_g_per_cm3": 4.93, "volume_Å3_per_atom": 24.82, "magnetic_order": "antiferromagnetic", "kind_of_order_is_decided_in_this_method": true, "net_moment_μB_per_formula_unit": 0.0, "formation_energy_with_spin_orbit_eV_per_atom": -1.366, "band_gap_with_spin_orbit_eV": 0.63, "dimensions_of_bonding": 3, "is_polar": false, "nearest_neighbours_Å": {"B–S": 1.93, "Pu–S": 2.65, "Cs–S": 3.48}, "neighbours": {"Cs": "10 S at 3.48 to 4.24 Å [1 more S at 4.80 Å]", "Pu": "7 S at 2.65 to 2.97 Å [1 more S at 3.65 Å]", "B": "4 S (2 at 1.93, 1 at 1.94 and 1 at 1.96 Å)", "S1": "1 B at 1.96 Å, 2 Pu at 2.69 and 2.97 Å and 1 Cs at 3.49 Å", "S2": "1 B at 1.93 Å, 1 Pu at 2.65 Å and 4 Cs at 3.48 to 3.98 Å", "S3": "1 B at 1.94 Å, 2 Pu at 2.81 and 2.86 Å and 2 Cs at 3.60 and 3.62 Å", "S4": "1 B at 1.93 Å, 2 Pu at 2.79 Å and 3 Cs (1 at 3.64, 1 at 3.79 and 1 at 4.24 Å)"}, "shortest_distances_of_other_pairs_Å": {"Pu–B": 3.21, "Cs–B": 3.9}, "lowest_mixture_of_other_formulas": [{"formula": "Pu3S5", "space_group": "Pnma", "share_of_atoms": 0.381, "formation_energy_eV_per_atom": -2.052, "structure_is_by_analogy": true}, {"formula": "CsBS2", "space_group": "R-3c", "share_of_atoms": 0.381, "formation_energy_eV_per_atom": -1.04, "structure_is_by_analogy": true}, {"formula": "CsBS3", "space_group": "P2_1/c", "share_of_atoms": 0.238, "formation_energy_eV_per_atom": -0.874, "structure_is_by_analogy": true}], "energy_above_that_mixture_meV_per_atom": 31}, "notes_on_the_results": {"notes": ["The crystal's relaxation began in space group P2_1/m with 14 atoms in the primitive cell, and didn't keep that symmetry.", "Through its 7 S, Pu shares edges with 3 Pu and 3 B, and a corner with 1 B. Through its 4 S, B shares edges with 3 Pu, and a corner with 1 Pu. That count leaves out Cs.", "The formation energy is relative to bcc Cs, distorted δ-Pu (not its usual form, antiferromagnetic in r²SCAN, unlike the real metal), α-rhombohedral B and orthorhombic S₈.", "Its gap is called direct or indirect in the zone of the magnetic cell, which is twice as large as the crystal's primitive cell and folds its bands. r²SCAN puts the filled 5f levels of plutonium too high and the empty ones too low, so the real gap may be much wider than r²SCAN's.", "Spin–orbit coupling changes the gap by at most a third, and on average narrows the direct gaps by under a third of the least one, so the bands are taken not to be inverted by it."]}, "run_times": {"relaxation_and_ground_state": ["The learned potential PET-OMat, first guess at the structure, which DFT may not use (14 atoms): 10 s on 4 vCPUs (AMD EPYC).", "r²SCAN single point (14 atoms, 30 k-points, spin-polarised): 32 s on 4 vCPUs (AMD EPYC).", "r²SCAN single point, 30 runs (spin-polarised): from 14 s (14 atoms, 90 k-points, light settings) to 2.5 min (28 atoms, 60 k-points) on 16 vCPUs (AMD EPYC), summing to 21 min.", "r²SCAN relaxation, 4 runs (spin-polarised): from 57 s (28 atoms, 36 k-points, 2 steps) to 6.4 min (28 atoms, 72 k-points, 9 steps) on 16 vCPUs (AMD EPYC), summing to 15 min.", "r²SCAN relaxation (28 atoms, 36 k-points, spin-polarised, 17 steps): 12 min on 32 vCPUs (AMD EPYC).", "r²SCAN relaxation, with its SCF unconverged (28 atoms, 36 k-points, spin-polarised): 79 s on 16 vCPUs (AMD EPYC).", "r²SCAN single point with band energies, 3 runs (28 atoms, spin-polarised): from 29 s (18 k-points, bands at 12 k-points) to 85 s (60 k-points, bands at 125 k-points) on 16 vCPUs (AMD EPYC), summing to 3.2 min.", "r²SCAN+SOC single point with band energies, 2 runs (28 atoms, 18 k-points): 5.0 min (bands at 12 k-points) and 30 min (with a search for the band edges over many further k-points) on 16 vCPUs (AMD EPYC).", "Together these used 27 vCPU-hours."]}}